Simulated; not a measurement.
{"formula": "Ag4SiO4", "space_group": "P4_2/n", "property": "point defect", "of": {"defect": "Si vacancy"}, "method": {"name": "HSE06 supercell at one k-point, with the atoms held where r²SCAN left them after a search in PBEsol, and corrected for its size", "program": "VASP 6.6.1, with our DFT code for the band gap and the permittivities, and pydefect 0.10.1 for the correction", "known_error": "This sort of defect wasn't checked systematically, but donors' levels deeper than 0.1 eV were 0.3 eV from measured ones on average, and anion vacancies' 0.5 eV."}, "notes": ["Charges from +2 to −4 were calculated, in a supercell of 72 atoms whose images lie 10.5 Å apart. There, at one mean-value k-point, away from Γ, VASP relaxed 54 defect structures with PBEsol, and then, with r²SCAN, the best at each charge that the defect held. A relaxation stops, often at its first step in the second functional, once it is predicted to gain under 4 meV more in the first or 8 meV in the second, and that gain is counted. One that runs out of steps may have up to 50 meV left. The size correction (after Kumagai and Oba) uses a static permittivity of 8.6 to 9.1 by axis.", "VASP then ran HSE06 on six of the defect's structures and on the perfect cell, with the atoms held. Those are the states that were stable in r²SCAN or might become so, and the hybrid hasn't tested any other charge. The valence-band top is the perfect cell's highest level, moved by r²SCAN's step from its k-point to the true top, and the gap of 1.8 eV is HSE06's by our DFT code.", "The remaining notes are on the crystal's structure and ground state.", "r²SCAN puts Cu's and Ag's filled d levels too high, so such a compound's gap is typically 0.8 to 1.5 eV too narrow, and can close."], "caution": "Some of these results are doubtful; see the notes after them.", "values": {"host_band_gap_eV": 1.85, "stable_charges": [2, 1, 0, -2, -3], "further_charges_may_be_stable": true, "transition_levels": [{"charges": "+2/+1", "above_valence_band_eV": 0.03, "below_conduction_band_eV": 1.82}, {"charges": "+1/0", "above_valence_band_eV": 0.62, "below_conduction_band_eV": 1.23}, {"charges": "0/-2", "above_valence_band_eV": 1.05, "below_conduction_band_eV": 0.8}, {"charges": "-2/-3", "above_valence_band_eV": 1.55, "below_conduction_band_eV": 0.3}]}, "structure": {"origin_choice": 2, "cell": {"a": 7.415, "c": 4.758}, "sites": [["Ag", "8g", 0.0733, 0.6389, 0.208], ["Si", "2a", 0.25, 0.25, 0.25], ["O", "8g", 0.0794, 0.1871, 0.0549]], "relaxed_in": "r²SCAN", "starting_structure": "a measured one from the Crystallography Open Database"}, "ground_state": {"method": "r²SCAN", "program": "our DFT code", "energy_above_hull_meV_per_atom": 0, "magnetic_order": "none"}, "notes_on_the_results": {"notes": ["A hybrid can put a charge's structures and spins in another order than r²SCAN does, and tends to favour bonds between anions. So any other one that r²SCAN had relaxed was to be repeated too, if by r²SCAN's differences of energy it would come within 0.2 eV of being stable in HSE06, within 0.5 eV at a charge that HSE06 hadn't yet run, or within 0.8 eV where it has more such bonds than r²SCAN's choice. That added five runs, at a charge of +1, 0 and −1. For the charge of 0, a state with two more such bonds and no unpaired electron lies 0.78 eV below the first one that HSE06 ran, and takes its place. r²SCAN had put it about as low as its own choice. For the charge of −1, a state with one more such bond lies 0.15 eV below the first one that HSE06 ran, and takes its place. r²SCAN had put it about as low as its own choice.", "As the Fermi level rises through the gap, the defect's charge goes from +2 to +1, then 0, then −2, then −3. (+2/+1) lies 0.03 eV above the valence-band top and 1.82 eV below the conduction-band bottom. (+1/0) lies 0.62 eV above the valence-band top and 1.23 eV below the conduction-band bottom. (0/−2) lies 1.05 eV above the valence-band top and 0.80 eV below the conduction-band bottom. It takes more than one electron at once (negative U), and there the charge −1 lies 0.13 eV higher. (−2/−3) lies 1.55 eV above the valence-band top and 0.30 eV below the conduction-band bottom.", "Counting from the valence-band top, the study from r²SCAN's energies, in the same gap, has (+1/−2) at 0.70 eV; (−2/−3) at 1.70 eV.", "At a charge of −3, with one unpaired electron and 68% of the atoms' spin on one Ag and two O, one Ag atom nearby moves 3.3 Å, into the empty site, and then has 4 O at 2.08 to 2.30 Å. At a charge of −2, one Ag atom nearby moves 3.3 Å, into the empty site, and then has 4 O at 1.97 to 2.21 Å. At a charge of 0, one O atom nearby moves 1.3 Å towards the site, and then has 2 O at 1.45 to 1.48 Å. At a charge of +1, with one unpaired electron and 69% of the atoms' spin on one O, one O atom nearby moves 1.4 Å, into the empty site, and then has 2 O at 1.43 to 1.46 Å. At a charge of +2, one O atom nearby moves 1.3 Å, into the empty site, and then has 2 O at 1.35 to 1.53 Å, while one other O atom moves 1.3 Å towards the site, and 4 atoms have between them formed 3 O–O bonds of 1.35 to 1.53 Å.", "At a charge of +2, HSE06 leaves a force of 1.3 eV/Å, net of any in the perfect cell, on an atom, so that state might gain up to some tenths of an eV by relaxing.", "At a charge of −2 or above, the vacancy's holes can bond the anions around it in many ways. So further starting structures brought those anions together, or moved one towards the empty site. The most promising new structures, if any, were also relaxed in r²SCAN, and count where it finds them clearly lower. A still lower one isn't ruled out. That near the valence-band top, and at so high a charge, (+2/+1) may not lie in the gap at all, given the error of the correction for the cell's size. Not every starting structure settled in the search for a distortion that traps a hole at a charge of −2, so a lower state at a charge of −1 may have been missed.", "At a charge of −3 and −2 it has in effect become Ag on Si's site beside a vacancy of Ag. No barrier to that change was calculated, so a plain vacancy may persist, with other levels. Only the nearest neighbours are listed, so longer bonds may be left out.", "The closed shell at a charge of −4 didn't come out stable, but may be, since in r²SCAN the size correction and the valence-band top's move to HSE06's come to over two thirds of its level's height."]}, "run_times": {"this_property": ["Our DFT code, r²SCAN single point (18 atoms, 45 k-points): 9 s on 4 vCPUs (AMD EPYC).", "Our DFT code, HSE06 single point with band energies (18 atoms, 54 k-points, bands at 2 k-points): 82 s on 16 vCPUs (AMD EPYC).", "Our DFT code, r²SCAN single point with band energies (18 atoms, 64 k-points, bands at 4 k-points): 10 s on 4 vCPUs (AMD EPYC).", "Our DFT code, r²SCAN DFPT Γ-point phonons, permittivity and Born charges with their ground state (18 atoms, 90 k-points, further k-points of its own for the field's response): 4.6 min on 4 vCPUs (Intel Xeon 6975P-C).", "pydefect, finite-size charge corrections, 60 runs: 2 to 3 s each on 4 vCPUs, summing to 2.4 min.", "Its runs, timed or not, include those on the perfect crystal, and the semilocal search for the defect's structures."]}}